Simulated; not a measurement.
{"material": "amorphous Hf₄₇Zr₃₀Al₂₃ oxynitride with 31% N", "family": "amorphous high-κ oxides", "design": {"base": "Hf", "second": "Al", "second_percent": 23, "third": "Zr", "third_percent": 30, "fourth": null, "fourth_percent": 0, "nitrogen": 31}, "nominal_atomic_percent": {"Al": 8.74, "Hf": 17.86, "N": 19.22, "O": 42.78, "Zr": 11.4}, "method": "One cell of this glass, which learned potentials quenched from the melt and DFT then relaxed. One cell's values scatter about the glass's. Springs kept the hot anions from pairing. So fast a quench leaves more disorder than a real glass has, and the composition may really crystallise or unmix. VASP then calculated the cells in r²SCAN+rVV10 at one k-point, without spin. A cell counts as relaxed if no force is over 0.15 eV/Å. A learned potential proposes how the ions follow a strain or a field, and directions in which it slides are pinned. That can leave one cell's modulus a fifth too high. The moduli are Voigt's averages, an upper bound. Neighbours are counted within 1.32 times the cation's usual distance to its three nearest anions, and their means are over the cations. The mean bond length averages each kind of bond's median. The formation energy is from the elements' crystals and molecules, whose runs had their own cutoff and k-meshes, with no correction. The electrons' responses are plain r²SCAN's. The spectrum is of independent electrons on a finer mesh, with the empty bands raised by HSE06's shift. Tauc's line is fitted where α is 30,000 to 200,000 per cm, and no gap is given where it ends well below the cells' lowest transitions. The index is at 633 nm, from ε∞ in a finite field, with that spectrum's dispersion.", "check_against_measurements": {"summary": "Against measurements on dense films and bulk glasses of oxides and oxynitrides, this method's mean error, and its root-mean-square error in a change, were: density 1% low and 5% (45 cases); Young's modulus 18% low and 21% (29 cases); index 1% high and 3% (34 cases); dielectric constant κ 3% low and 37% (76 cases); Tauc gap 13% low and 23% (31 cases, and 1 with no value). Over amorphous materials of all sorts, they were 1% high and 2% for 50 bond lengths, and 1% high and 13% for 53 coordination numbers. No formation energy or thermal conductivity was compared.", "properties": {"density": {"bar": "met", "least_change_taken_as_resolved": "12%"}, "Young's modulus": {"bar": "missed, with an error in a change of 21% (23% among films), against a bar of 11% and 64% for predicting no change", "least_change_taken_as_resolved": "26%"}, "refractive index": {"bar": "missed, with an error in a change of 4.1% among films, against a bar of 3.5% and 19% for predicting no change", "least_change_taken_as_resolved": "7%"}, "dielectric constant κ": {"bar": "missed, with an error in a change of 37% (45% among films), against a bar of 15% and 90% for predicting no change", "least_change_taken_as_resolved": "57%"}, "Tauc gap": {"bar": "missed, with an error in a change of 23%, against a bar of 9% and 39% for predicting no change", "least_change_taken_as_resolved": "26%"}, "mean bond length": {"bar": "missed, with an error in a change of 2.7% among films, against a bar of 2% and 22% for predicting no change", "least_change_taken_as_resolved": "4%"}, "mean coordination number": {"bar": "missed, with an error in a change of 13% (15% among films), against a bar of 10% and 69% for predicting no change", "least_change_taken_as_resolved": "17%"}}}, "known_limit": "In the comparison with measurements, five of nine films with much La or Zr had a calculated κ of 1.6 to 1.8 times the measured one, though two of LaLuO₃ had a third too little. So a rise in κ that comes from adding either may not be real.", "atoms_in_the_cell": {"Al": 9, "Hf": 18, "N": 19, "O": 43, "Zr": 11}, "density_g_per_cm3": 7.519, "youngs_modulus_gpa": 175.666, "mean_coordination": 5.921, "mean_bond_length_angstrom": 2.098, "formation_energy_ev_per_atom": -2.934, "static_dielectric_constant": 23.391, "refractive_index": 2.315, "tauc_gap_ev": 3.626, "bulk_modulus_gpa": 157.114, "shear_modulus_gpa": 66.862, "electronic_dielectric_constant": 5.099, "hse06_gap_between_levels_at_gamma_ev": 3.827, "failures": [], "structure_from_the_learned_potential": {"cubic_cell_side_angstrom": 10.64, "positions_angstrom": {"Al": [[2.976, 10.625, 8.932], [10.214, 4.869, 4.635], [8.079, 1.665, 0.665], [7.999, 6.934, 3.735], [4.807, 4.831, 10.317], [0.388, 9.5, 4.652], [2.44, 4.444, 3.953], [2.193, 1.25, 3.162], [8.452, 10.121, 9.341]], "Hf": [[9.977, 1.855, 4.139], [3.046, 2.41, 0.312], [7.462, 9.749, 4.47], [10.483, 3.863, 1.628], [0.322, 9.396, 7.921], [5.255, 5.052, 2.479], [9.917, 4.266, 7.44], [8.932, 9.697, 1.757], [2.19, 5.638, 0.584], [3.737, 8.694, 3.356], [7.042, 6.219, 9.354], [5.356, 6.519, 5.738], [10.047, 6.829, 10.007], [8.746, 7.324, 6.754], [6.346, 7.805, 1.231], [4.903, 10.227, 6.106], [5.71, 2.413, 8.934], [5.657, 1.159, 2.474]], "N": [[5.569, 10.397, 3.975], [3.815, 4.271, 1.151], [10.589, 5.847, 1.062], [7.707, 8.42, 2.699], [8.132, 1.703, 5.013], [9.346, 3.739, 3.349], [3.603, 6.207, 6.947], [5.793, 2.988, 3.476], [7.349, 7.681, 5.291], [2.461, 7.451, 1.559], [8.936, 5.894, 8.454], [4.544, 9.822, 8.067], [1.713, 8.308, 4.178], [10.43, 8.485, 6.161], [1.706, 0.725, 10.323], [6.054, 5.791, 0.683], [0.098, 3.139, 5.585], [5.824, 2.027, 6.956], [4.174, 8.335, 5.403]], "O": [[6.203, 4.34, 9.193], [7.866, 0.838, 2.245], [1.681, 0.359, 7.682], [6.34, 1.887, 0.434], [9.683, 6.507, 3.841], [5.151, 9.643, 1.385], [9.671, 0.403, 8.208], [8.919, 5.175, 5.858], [0.012, 8.711, 1.81], [3.242, 9.148, 10.01], [0.886, 3.028, 8.146], [8.612, 2.884, 8.028], [1.288, 3.384, 0.112], [9.531, 10.152, 3.829], [7.482, 9.52, 0.167], [5.705, 7.974, 9.828], [0.885, 5.625, 7.023], [4.243, 1.094, 9.74], [7.064, 5.489, 3.427], [6.119, 6.894, 7.607], [2.101, 8.341, 7.715], [3.602, 1.049, 5.746], [3.053, 3.515, 6.621], [2.442, 10.192, 2.543], [8.201, 7.148, 0.136], [3.865, 3.464, 9.284], [9.276, 2.898, 0.295], [7.044, 0.584, 8.966], [6.052, 4.525, 5.805], [1.186, 5.821, 9.464], [7.006, 10.111, 6.392], [5.042, 7.195, 2.807], [3.686, 1.593, 2.041], [8.817, 8.644, 8.364], [2.633, 2.713, 4.219], [4.034, 5.115, 4.251], [1.61, 4.745, 2.448], [0.66, 1.94, 2.461], [0.36, 8.657, 9.835], [3.658, 6.042, 9.641], [1.265, 5.623, 4.604], [9.318, 0.424, 0.056], [1.05, 0.579, 4.747]], "Zr": [[1.774, 9.312, 0.782], [4.644, 2.959, 5.44], [7.808, 1.332, 6.969], [2.5, 4.9, 8.096], [0.136, 1.786, 9.659], [7.472, 3.718, 4.482], [1.718, 1.998, 6.308], [0.787, 6.942, 2.81], [4.079, 7.787, 8.38], [1.961, 7.232, 5.986], [5.531, 10.036, 10.028]]}}, "structure_relaxed_by_dft": {"cubic_cell_side_angstrom": 10.613, "positions_angstrom": {"Al": [[2.968, 10.591, 8.911], [10.189, 4.85, 4.647], [8.052, 1.659, 0.67], [7.988, 6.92, 3.714], [4.79, 4.8, 10.282], [0.395, 9.478, 4.637], [2.438, 4.439, 3.931], [2.184, 1.252, 3.164], [8.426, 10.101, 9.323]], "Hf": [[9.946, 1.831, 4.117], [3.049, 2.399, 0.312], [7.456, 9.764, 4.438], [10.446, 3.857, 1.619], [0.311, 9.373, 7.892], [5.238, 5.035, 2.471], [9.88, 4.261, 7.444], [8.936, 9.676, 1.747], [2.195, 5.638, 0.582], [3.766, 8.692, 3.354], [7.02, 6.198, 9.33], [5.365, 6.506, 5.669], [10.018, 6.834, 9.994], [8.66, 7.312, 6.736], [6.342, 7.782, 1.231], [4.908, 10.24, 6.103], [5.714, 2.401, 8.894], [5.638, 1.16, 2.451]], "N": [[5.549, 10.359, 3.952], [3.798, 4.246, 1.144], [10.566, 5.836, 1.067], [7.707, 8.408, 2.684], [8.075, 1.645, 4.969], [9.32, 3.718, 3.359], [3.611, 6.177, 6.915], [5.763, 2.989, 3.464], [7.302, 7.672, 5.242], [2.493, 7.431, 1.566], [8.917, 5.887, 8.453], [4.543, 9.799, 8.046], [1.72, 8.285, 4.175], [10.36, 8.48, 6.132], [1.716, 0.705, 10.32], [6.022, 5.779, 0.678], [0.062, 3.119, 5.595], [5.793, 1.962, 6.917], [4.157, 8.327, 5.425]], "O": [[6.179, 4.336, 9.156], [7.834, 0.834, 2.249], [1.674, 0.354, 7.674], [6.312, 1.897, 0.437], [9.664, 6.484, 3.833], [5.113, 9.605, 1.4], [9.631, 0.417, 8.177], [8.889, 5.19, 5.862], [0.027, 8.672, 1.79], [3.257, 9.116, 9.975], [0.865, 3.018, 8.136], [8.526, 2.902, 8.0], [1.273, 3.356, 0.115], [9.536, 10.153, 3.781], [7.446, 9.513, 0.182], [5.709, 7.954, 9.785], [0.872, 5.604, 7.005], [4.237, 1.09, 9.704], [7.042, 5.474, 3.43], [6.173, 6.878, 7.548], [2.084, 8.309, 7.7], [3.581, 1.052, 5.709], [3.035, 3.505, 6.601], [2.45, 10.173, 2.554], [8.169, 7.132, 0.16], [3.863, 3.448, 9.251], [9.239, 2.893, 0.288], [7.018, 0.586, 8.947], [6.039, 4.501, 5.803], [1.168, 5.824, 9.436], [7.018, 10.049, 6.383], [5.064, 7.173, 2.848], [3.676, 1.593, 2.046], [8.811, 8.613, 8.381], [2.613, 2.718, 4.206], [4.028, 5.109, 4.242], [1.607, 4.748, 2.429], [0.656, 1.937, 2.446], [0.379, 8.652, 9.809], [3.654, 6.022, 9.6], [1.266, 5.589, 4.604], [9.296, 0.422, 0.058], [1.043, 0.588, 4.744]], "Zr": [[1.795, 9.295, 0.778], [4.618, 2.954, 5.418], [7.817, 1.307, 6.944], [2.491, 4.888, 8.072], [0.148, 1.783, 9.667], [7.453, 3.696, 4.481], [1.7, 1.996, 6.303], [0.797, 6.911, 2.822], [4.088, 7.772, 8.327], [1.963, 7.206, 5.978], [5.503, 9.999, 10.015]]}}, "run_times": ["melt and quench on the learned potential PET-MAD-S 1.6 (with VASP's single points, to correct its pressure), 6 runs (100 atoms): 4,649 to 12,158 s each on 4 vCPUs (AMD EPYC, Intel Xeon).", "r²SCAN+rVV10 relaxation in VASP, 6 runs (100 atoms): 342 to 901 s each on 16 vCPUs (AMD EPYC).", "r²SCAN response to a field in VASP, 4 runs (100 atoms): 1,955 to 2,438 s each on 16 vCPUs (AMD EPYC).", "r²SCAN+rVV10 force constants in VASP, 4 runs (100 atoms): 433 to 1,125 s each on 16 vCPUs (AMD EPYC, Intel Xeon).", "r²SCAN+rVV10 elastic constants in VASP, 6 runs (100 atoms): 772 to 4,415 s each on 16 vCPUs (AMD EPYC).", "HSE06 levels in VASP, 4 runs (100 atoms): 177 to 411 s each on 16 vCPUs (AMD EPYC, Intel Xeon).", "r²SCAN optical spectrum in VASP, 4 runs (100 atoms): 512 to 1,227 s each on 16 vCPUs (AMD EPYC, Intel Xeon)."]}